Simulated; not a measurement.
{"reaction": "PH2(OMe) → PH + MeOH", "what": "Reductive elimination of H–OMe from methoxyphosphine, in the gas", "ligands": {"OMe": "methoxo"}, "about": "Each species is calculated as one uncharged molecule in vacuum, in its lowest form found, whatever its form in a real solid, liquid or vapour. Molecules are chosen to fill series, and some have never been made.", "series": ["Reductive elimination of H–OMe from MH2(OMe), in the gas", "Reductive elimination of H–X from PH2X, in the gas"], "method": {"program": "The DFT code, in Gaussian basis sets, with all electrons and scalar relativity (X2C).", "structures": "Shapes, conformers and spins were searched with the learned potential OrbMol-v2. The lowest few of each spin were then relaxed in PBE0-D3(BJ), which also gave the harmonic vibrations. That used x2c-TZVPPall on C and H, and the energies' basis on other atoms.", "energies": "Single points on those structures, each with a search for lower electronic states, in x2c-TZVPPall (quadruple zeta from K on) with added diffuse functions, and with no counterpoise correction. Open shells are unrestricted, and so is a singlet where that lowers it. Each species has the spin that is lowest in ωB97M-V, which is the main method. ωB97M(2) is a double hybrid.", "CCSD(T)": "On restricted Hartree–Fock orbitals, in x2c-TZVPPall, plus MP2's change on going to x2c-QZVPPall with added diffuse functions. Hf to Hg instead have cc-pwCVTZ-PP and cc-pwCVQZ-PP, with core potentials. The valence is correlated, with any shells just under it, and the rest is frozen. It isn't extrapolated to a complete basis.", "thermal_terms": "An ideal gas at 1 bar, of rigid rotors with PBE0-D3(BJ)'s unscaled harmonic vibrations. The entropy of modes under about 100 cm⁻¹ is damped by Grimme's formula. Only one conformer counts, so entropies and free energies of floppy molecules are rough. All the methods share these terms, and the spin–orbit shift.", "charges_and_bond_orders": "Intrinsic charges and spin populations come from the DFT code's own form of intrinsic atomic orbitals, and bond orders are Wiberg–Mayer indices in similar orbitals.", "spin_orbit_coupling": "Only degenerate radicals' first-order lowering is counted, from their PBE0 orbitals, or for a free atom from the DFT code's built-in PBE atom."}, "check_against_measurements": "This reaction counts as unchecked, as the check had too few cases like it. On 16 measured enthalpies of reductive elimination (of H2, CH4, SiH4 or a halogen, mostly from groups 13 and 14), ωB97M-V is off by a mean of 11 kJ/mol (3.7%), and passes the marks that were set beforehand.", "check_of_the_search": "Of 139 random reactions that were searched again, with 2.5 times the effort and other random starts, 0 of 263 species and 2 of 32 saddles came out over 4 kJ/mol lower. The largest fall in a barrier was 41 kJ/mol (13%). The reaction enthalpies moved by a mean of 0.1 kJ/mol (0.04%). That leaves out 1 whose repeat hadn't ended.", "products_less_reactants": {"enthalpy_at_298_K_kJ_per_mol": {"ωB97M-V": 229.5, "PBE0-D3(BJ)": 213.8, "r²SCAN-D4": 212.3, "ωB97M(2)": 223.2, "CCSD(T)": 212.2}, "agreement": "The 5 values agree on its sign. They span 17 kJ/mol, or 8% of ωB97M-V's.", "its_parts_kJ_per_mol": {"ωB97M-V electronic energy": 232.1, "spin–orbit shift": 0.0, "PBE0-D3(BJ) zero-point energy": -8.1, "heating to 298 K": 5.5}, "PBE0-D3(BJ)_entropy_at_298_K_J_per_mol_K": 152, "ωB97M-V_Gibbs_energy_at_1_bar_kJ_per_mol": {"298 K": 184, "500 K": 153, "700 K": 123}, "D3(BJ)_dispersion's_part_of_PBE0's_value_kJ_per_mol": 5.9}, "barrier": {"path": "One step, in the reactant's spin, in which a hydrogen moves from the centre to the ligand, which leaves. No other mechanism was searched, and one may be faster. No saddle in the product's spin was searched, nor the crossing to it, so the real rate may be higher or lower by powers of ten.", "search": "It's the lowest found in 16 tries with the learned potential OrbMol-v2, refined in PBE0-D3(BJ). It was followed downhill to both sides in PBE0-D3(BJ) too.", "check_against_measurements": "This reaction counts as unchecked, as the check had too few cases like it. A check on 9 measured activation energies (of β-hydride elimination from alkyls of B, Al and Ga, and of the decay of SiH4, Si2H6 and GeH4) missed its marks, as only 5 gave a saddle in PBE0. With ωB97M-V added for such saddles, 9 of the same cases give one, and ωB97M-V is off by a mean of 10 kJ/mol (6.3%), and most on Si2H6, whose saddle lies under its products. Its changes between like molecules are 83% off, and too few are clear for a verdict.", "notes": ["The saddle is a singlet, and leads to products of that spin or to their complex. Reaching the triplet product needs a change of spin, and a saddle in that spin may lie lower."], "from_the_separate_reactants_to_the_saddle_without_tunnelling": {"enthalpy_at_298_K_kJ_per_mol": {"ωB97M-V": 266.4, "PBE0-D3(BJ)": 260.2, "r²SCAN-D4": 254.7, "ωB97M(2)": 267.4, "CCSD(T)": 265.9}, "agreement": "The 5 values agree on its sign. They span 13 kJ/mol, or 5% of ωB97M-V's.", "its_parts_kJ_per_mol": {"ωB97M-V electronic energy": 275.0, "spin–orbit shift": 0.0, "PBE0-D3(BJ) zero-point energy": -8.8, "heating to 298 K": 0.2}, "PBE0-D3(BJ)_entropy_at_298_K_J_per_mol_K": 7, "ωB97M-V_Gibbs_energy_at_1_bar_kJ_per_mol": {"298 K": 264, "500 K": 263, "700 K": 261}, "D3(BJ)_dispersion's_part_of_PBE0's_value_kJ_per_mol": 0.3}, "saddle_in_PBE0-D3(BJ)": {"imaginary_wavenumber_cm⁻¹": 1405, "breaking": [{"bond": "P–H", "length_Å": 1.62, "order": 0.5}, {"bond": "P–O", "length_Å": 1.914, "order": 0.74}], "forming": [{"bond": "O–H", "length_Å": 1.177, "order": 0.41}], "moving_hydrogen's_intrinsic_charge_e": 0.29, "centre's_intrinsic_charge_e": -0.04, "atoms_Å": "P 0.000 0.000 0.000; H -0.775 1.189 0.050; H 0.907 0.603 -1.199; C 2.735 0.286 -0.091; O 1.563 1.054 -0.332; H 2.837 0.128 0.985; H 3.586 0.844 -0.478; H 2.675 -0.687 -0.589"}}, "rates": {"method": "Transition-state theory for this one path, with no tunnelling or recrossing. It's capped where the step or its reverse would outrun the collisions of hard spheres 5 Å across. No saddle in the product's spin was searched, nor the crossing to it, so the real rate may be higher or lower by powers of ten. It's the forward rate alone, in the high-pressure limit, so a small molecule at a reactor's pressure can be far slower, and a surface far faster. The rates aren't checked against measurements, and an error of 10 kJ/mol changes one 8-fold at 300 °C. The methods share their entropies, whose error can be tenfold too, and isn't in the spread.", "200 °C": {"log10_of_the_rate_per_s": {"ωB97M-V": -16.0, "PBE0-D3(BJ)": -15.3, "r²SCAN-D4": -14.7, "ωB97M(2)": -16.1, "CCSD(T)": -16.0}, "spread_across_methods_in_powers_of_ten": 1.4, "in_ωB97M-V": {"set_by": "the saddle", "ΔH_kJ_per_mol": 266, "log10_of_the_prefactor_of_exp(−ΔH/RT)_per_s": 13.4}}, "300 °C": {"log10_of_the_rate_per_s": {"ωB97M-V": -10.8, "PBE0-D3(BJ)": -10.3, "r²SCAN-D4": -9.8, "ωB97M(2)": -10.9, "CCSD(T)": -10.8}, "spread_across_methods_in_powers_of_ten": 1.2, "in_ωB97M-V": {"set_by": "the saddle", "ΔH_kJ_per_mol": 266, "log10_of_the_prefactor_of_exp(−ΔH/RT)_per_s": 13.4}}, "400 °C": {"log10_of_the_rate_per_s": {"ωB97M-V": -7.1, "PBE0-D3(BJ)": -6.7, "r²SCAN-D4": -6.2, "ωB97M(2)": -7.2, "CCSD(T)": -7.1}, "spread_across_methods_in_powers_of_ten": 1.0, "in_ωB97M-V": {"set_by": "the saddle", "ΔH_kJ_per_mol": 266, "log10_of_the_prefactor_of_exp(−ΔH/RT)_per_s": 13.5}}}, "species": [{"species": "PH2(OMe)", "name": "methoxyphosphine", "formula": "CH5OP", "spin": "singlet", "starts_relaxed": {"by the learned potential": 24, "by DFT, until clearly higher": 3}, "in_PBE0-D3(BJ)": {"bonds_to_the_centre": [{"ligand": "H", "count": 2, "distances_Å": {"P–H": 1.433}, "bond_order": 0.94, "relaxed_force_constant_N_per_m": 305, "ligand's_intrinsic_charge_e": -0.05}, {"ligand": "OMe", "count": 1, "distances_Å": {"P–O": 1.635}, "bond_order": 0.86, "relaxed_force_constant_N_per_m": 438, "ligand's_intrinsic_charge_e": -0.38}], "angles_degrees": {"H–P–H": [91], "H–P–O": [100]}, "centre's_charge_e": {"intrinsic": 0.49, "Bader": 1.82}, "dipole_moment_D": 1.84, "highest_filled_level_eV": -7.52, "orbital_gap_eV": 7.14, "zero_point_energy_kJ_per_mol": 157.4, "entropy_at_298_K_J_per_mol_K": 283, "strongest_harmonic_infrared_bands_[cm⁻¹,km/mol]": [[763, 71], [972, 63], [1116, 175], [2310, 201], [3016, 40]], "atoms_Å": "P 0.000 0.000 0.000; H -0.263 -0.836 1.134; H 0.067 1.160 0.839; C 2.462 -0.274 0.901; O 1.594 -0.295 -0.213; H 2.453 0.711 1.381; H 3.467 -0.493 0.543; H 2.165 -1.027 1.638"}}, {"species": "PH", "name": "phosphorus monohydride", "formula": "HP", "spin": "triplet", "⟨S²⟩_in_ωB97M-V": 2.004, "spins_tried": ["singlet", "triplet"], "starts_relaxed": {"by the learned potential": 18, "by DFT, until clearly higher": 2}, "in_PBE0-D3(BJ)": {"bonds_to_the_centre": [{"ligand": "H", "count": 1, "distances_Å": {"P–H": 1.427}, "bond_order": 1.0, "relaxed_force_constant_N_per_m": 323, "ligand's_intrinsic_charge_e": 0.02}], "centre's_charge_e": {"intrinsic": -0.02, "Bader": 0.52}, "centre's_intrinsic_spin_population": 2.04, "dipole_moment_D": 0.44, "highest_filled_level_eV": -7.4, "orbital_gap_eV": 4.52, "zero_point_energy_kJ_per_mol": 14.2, "entropy_at_298_K_J_per_mol_K": 196, "strongest_harmonic_infrared_bands_[cm⁻¹,km/mol]": [[2372, 63]], "atoms_Å": "P 0.000 0.000 0.000; H -0.622 0.498 1.184"}}, {"species": "MeOH", "name": "methanol", "formula": "CH4O", "smiles": "CO", "spin": "singlet"}], "run_times": ["search over shapes, conformers and spins, with the learned potential OrbMol-v2, 3 runs (2 to 8 atoms): 13 to 26 s each on 4 vCPUs (AMD EPYC).", "PBE0-D3(BJ) relaxations and vibrations, in the DFT code, 3 runs (2 to 8 atoms): 7 to 52 s each on 4 vCPUs (AMD EPYC).", "single points in four functionals, with PBE0's charges and bond orders, in the DFT code, 4 runs (2 to 8 atoms): 8 to 52 s each on 4 vCPUs (AMD EPYC).", "CCSD(T) in a triple-zeta basis, and MP2 in a quadruple-zeta one, in the DFT code, 2 runs (8 atoms): 16 to 18 s each on 8 vCPUs (AMD EPYC).", "CCSD(T) in a triple-zeta basis, and MP2 in a quadruple-zeta one, in the DFT code, 2 runs (2 to 6 atoms): 4 to 5 s each on 4 vCPUs (AMD EPYC).", "search for the saddle point, with the learned potential OrbMol-v2 (8 atoms): 58 s on 4 vCPUs (AMD EPYC).", "PBE0-D3(BJ) saddle search and vibrations, in the DFT code (8 atoms): 74 s on 4 vCPUs (AMD EPYC)."]}